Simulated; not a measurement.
{"formula": "Y4GeS3", "space_group": "R-3m", "property": "optical response and colour of a metal", "method": {"name": "r²SCAN", "program": "dft", "known_error": "In our tests on 21 metals, its reflectance near 633 nm missed the measured one by 4 percentage points in the median, but by 19 to 28 in copper, TiN and AuAl₂, and in an earlier test by 38 in VN."}, "notes": ["The spectrum is that of independent particles, without local fields or spin–orbit coupling. The free electrons' damping isn't calculated, but taken as 0.1 eV. The transitions between bands are smeared by 0.1 eV, and their lifetimes, which would smooth peaks and dips, are left out.", "A reflectance is a flat surface's at normal incidence, and the colour is that of its mirror reflection in daylight. They and ε are means over polarisations. The film is free-standing and has that mean ε, and the sunlight is AM1.5G. The sphere is far smaller than the wavelength, and a value for a range is a mean over photon energy.", "The lowest plasmon is taken as the first energy at which ε₁ rises through zero with an ε₂ under 2, or under 5 if that zero is sharp. The strongest peak of energy loss can lie far higher. Over 8 eV ε₁ often grazes zero, so the plasmon can be many eV wide, and another zero could have counted. Its energy hasn't been tested against measurement."], "values": {"unscreened_plasma_energy_of_free_electrons_eV": 3.58, "least_unscreened_plasma_energy_over_polarisations_eV": 2.74, "polarisation_of_plasmon_and_onset": "across c", "lowest_plasmon_eV": 17.11, "interband_onset_eV": null, "reflectance_percent": {"450 nm": 26, "550 nm": 32, "633 nm": 38, "650 nm": 39}, "permittivity_at_633_nm": {"ε1": -0.85, "ε2": 6.7}, "interband_ε2": {"0.5 eV": 14, "0.75 eV": 28, "1 eV": 31, "1.25 eV": 13, "1.5 eV": 7.5, "2 eV": 6.4, "3 eV": 5.2, "5 eV": 4.9}, "plasmonic_quality_−ε1/ε2_at_633_nm": 0.13, "colour_CIELAB": {"L*": 64, "a*": 3, "b*": 9, "C*": 9}, "sunlight_absorbed_by_an_opaque_piece_percent": 50, "daylight_through_a_10_nm_film_percent": 55, "width_of_hyperbolic_range_eV": 0.22, "absorption_of_a_small_sphere_in_water_um2_per_um3": {"400 to 700 nm": 27, "700 to 1350 nm": 13}, "mean_interband_ε2_from_800_to_2500_nm": 20}, "structure": {"cell": {"a": 3.993, "c": 38.906}, "sites": [["Y", "6c", 0, 0, 0.1275], ["Y", "6c", 0, 0, 0.3751], ["Ge", "3a", 0, 0, 0], ["S", "3b", 0, 0, 0.5], ["S", "6c", 0, 0, 0.2472]], "relaxed_in": "r²SCAN", "starting_structure": "a calculated one from the Materials Project"}, "ground_state": {"method": "r²SCAN", "program": "dft", "energy_above_hull_meV_per_atom": 61, "magnetic_order": "none"}, "notes_on_the_results": {"notes": ["The free electrons' plasma energy is 3.58 eV (3.9 across c and 2.7 along c). The plasmon is given for light polarised across c, where the crystal conducts best. That polarisation's ε₁ first rises through zero at 2.06 eV, but with an ε₂ of 5.5 that is too damped to count as a plasmon. The lowest zero that is sharp, or has little loss, is the plasmon at 17.11 eV.", "Up to 8 eV, the mean ε₂ of the transitions between bands has local peaks of 35 at 0.9 eV and 7.4 at 6.8 eV. For light polarised across c, the ε₂ of the transitions between bands is already over 1 at 0.3 eV, the lowest energy that is looked at, so no onset is given. A clear window, in which it stays under 1 just above the plasmon, is looked for only where the plasmon lies under 5 eV.", "At 633 nm, depending on the polarisation, it reflects 35% across c and 44% along c, a contrast of 9 points.", "Between 0.5 and 5 eV, a small sphere of it in water absorbs with its most prominent peak at 3.92 eV, where its cross-section for each volume is 33 μm² per μm³ and ε is 1.1 + 5.0i for the polarisation that absorbs most. The sphere's plasmon needs ε₁ near −3.5 and a small ε₂.", "From 0.50 eV to 0.72 eV the crystal is hyperbolic: ε₁ is negative for one polarisation and positive for another, and in both larger in size than ε₂. The loss matters least at 0.59 eV, where ε is −44 + 23i across c and 30 + 16i along c. Its lower end is set by the positive ε₁, and just beyond it ε is 11 + 13i along c. Its upper end is set by the positive ε₁, and just beyond it ε is 40 + 43i along c.", "The remaining notes are on the crystal's structure and ground state.", "The crystal lies 61 meV per atom above another structure of this formula, one built by analogy with a form of Ce₄GeS₃, in space group I4/mmm."]}, "run_times": {"this_property": ["r²SCAN single point with independent-particle optics (8 atoms, 432 k-points, 110 bands, k·p interpolation between the k-points): 65 s on 4 vCPUs (Intel Xeon)."]}}